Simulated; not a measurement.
{"material": "RuAl(110) on MoSi₂(101) (molybdenum disilicide structure)", "family": "metal films on ceramics with which they would react", "design": {"metal": "RuAl(110)", "substrate": "MoSi2(101)"}, "interface": "RuAl(110) on MoSi₂(101) (molybdenum disilicide structure)", "metal_structure": "caesium chloride", "model": "A clean film on a clean face, at 0 K. It is strained to a common cell with at least six of its atoms to a layer, and never to a smaller one or a multiple of that, even where the two lattices match, so it usually meets the face at many different sites. The work of adhesion is the work to part them, or twice the metal's surface energy if that is less. The contact angle follows from it by the Young–Dupré equation.", "method": "r²SCAN+rVV10 with PAW at 450 eV, in the DFT code. The learned potential PET-MAD searched for the face's reconstruction and the film's placing, and DFT relaxed the lowest that it found, with the ceramic's lower half held and the film's outer layers rigid. There is no dipole correction. Each material's crystal and surface energy, and an insulator's band edges, were calculated once beforehand, and aren't among this design's timed runs.", "check_against_measurements": {"summary": "This method failed its check. On 45 pairs that would react, changes in the work of adhesion were 1.3 J/m² from those of liquid drops, mostly read at second hand, where 0.45 was allowed and predicting none gives 0.94. Under half of the large changes had the right sign. The drops' works were divided by 0.78, for temperature. A real drop lies on the products of its reaction, while this film lies on the unreacted crystal. The angle was not scored, and the height and any barrier are unchecked.", "properties": {}}, "known_limit": "The work to part is the strained film's, while the metal's surface energy is the unstrained one. The contact angle, the cap on the work of adhesion and any interface energy therefore mix the two, and may be biased where the strain changes the film's area by over 5%, as it does in this cell. The size of that bias wasn't calculated.", "warnings": ["The film is perfectly ordered, and none of its elements is let gather at a face. Its contact angle is only formal."], "work_of_adhesion_J_per_m2": 3.95, "work_to_part_J_per_m2": 3.95, "work_to_part_before_sides_relax_J_per_m2": 4.11, "work_to_part_by_PET_MAD_J_per_m2": 3.62, "given_back_as_sides_relax_J_per_m2": {"film": 0.06, "ceramic": 0.1}, "contact_angle_degrees": 63, "metal_surface_energy_J_per_m2": 2.7, "ceramic_surface_energy_mean_of_both_faces_J_per_m2": 2.61, "first_layer_above_highest_ceramic_atom_angstrom": 1.87, "first_layer_to_nearest_ceramic_atom": {"Al–Si": {"least_angstrom": 2.49, "mean_angstrom": 2.63, "film_atoms": 8, "film_atoms_near_the_least": 8, "near_means_within_angstrom": 0.35}, "Al–Mo": {"least_angstrom": 3.03, "mean_angstrom": 3.12, "film_atoms": 8, "film_atoms_near_the_least": 8, "near_means_within_angstrom": 0.35}, "Ru–Si": {"least_angstrom": 2.24, "mean_angstrom": 2.32, "film_atoms": 8, "film_atoms_near_the_least": 8, "near_means_within_angstrom": 0.35}, "Ru–Mo": {"least_angstrom": 3.07, "mean_angstrom": 3.18, "film_atoms": 8, "film_atoms_near_the_least": 8, "near_means_within_angstrom": 0.35}}, "in_the_top_angstrom_of_a_cell_of_the_bare_face": "1 Si and 1 Mo", "area_angstrom2": 94.4, "film_principal_strains": [0.0023, -0.0604], "angle_as_laid_between_film_shortest_in_plane_bond_and_face_shortest_repeat_degrees": 56.5, "k_mesh": [3, 2, 1], "crystals": ["MoSi₂ is indexed in I4/mmm, with a = 3.197 Å, c = 7.811 Å, as DFT relaxed it. It started from the Crystallography Open Database's entry 1010282, which PET-MAD relaxed first.", "RuAl is indexed in Pm-3m, with a = 2.977 Å, as DFT relaxed it. It started from the Crystallography Open Database's entry 1527371, which PET-MAD relaxed first."], "structure_relaxed_by_PET_MAD": {"cell_angstrom": [[-7.893, 2.989, 0.0], [-7.909, -8.968, 0.0], [0.0, 0.0, 27.01]], "elements": ["Si", "Si", "Si", "Si", "Si", "Si", "Si", "Mo", "Mo", "Mo", "Mo", "Mo", "Mo", "Mo", "Si", "Si", "Si", "Si", "Si", "Si", "Si", "Si", "Si", "Si", "Si", "Si", "Si", "Si", "Mo", "Mo", "Mo", "Mo", "Mo", "Mo", "Mo", "Si", "Si", "Si", "Si", "Si", "Si", "Si", "Si", "Si", "Si", "Si", "Si", "Si", "Si", "Mo", "Mo", "Mo", "Mo", "Mo", "Mo", "Mo", "Si", "Si", "Si", "Si", "Si", "Si", "Si", "Al", "Al", "Al", "Al", "Al", "Al", "Al", "Al", "Ru", "Ru", "Ru", "Ru", "Ru", "Ru", "Ru", "Ru", "Al", "Al", "Al", "Al", "Al", "Al", "Al", "Al", "Ru", "Ru", "Ru", "Ru", "Ru", "Ru", "Ru", "Ru", "Al", "Al", "Al", "Al", "Al", "Al", "Al", "Al", "Ru", "Ru", "Ru", "Ru", "Ru", "Ru", "Ru", "Ru", "Al", "Al", "Al", "Al", "Al", "Al", "Al", "Al", "Ru", "Ru", "Ru", "Ru", "Ru", "Ru", "Ru", "Ru"], "positions_angstrom": [[-10.069, -4.731, 5.5], [-14.582, -4.731, 5.5], [-8.937, -1.742, 5.5], [-5.556, -4.731, 5.5], [-11.201, -7.721, 5.5], [-7.804, 1.248, 5.5], [-4.424, -1.742, 5.5], [-7.851, -3.863, 6.389], [-12.364, -3.863, 6.389], [-6.719, -0.874, 6.389], [-11.231, -0.874, 6.389], [-8.983, -6.853, 6.389], [-5.586, 2.116, 6.389], [-2.206, -0.874, 6.389], [-6.771, -5.981, 7.295], [-11.284, -5.981, 7.295], [-5.639, -2.992, 7.295], [-10.152, -2.992, 7.295], [-7.887, 2.987, 7.295], [-4.507, -0.002, 7.295], [-9.02, -0.002, 7.295], [-9.02, -5.129, 8.276], [-13.532, -5.129, 8.276], [-7.888, -2.14, 8.276], [-12.4, -2.14, 8.276], [-10.152, -8.119, 8.276], [-6.755, 0.85, 8.276], [-3.375, -2.14, 8.276], [-6.761, -4.276, 9.281], [-11.273, -4.276, 9.281], [-5.628, -1.287, 9.281], [-10.141, -1.287, 9.281], [-7.893, -7.266, 9.281], [-4.496, 1.703, 9.281], [-9.009, 1.703, 9.281], [-9.036, -3.424, 10.316], [-13.54, -3.422, 10.307], [-7.906, -0.424, 10.303], [-4.501, -3.426, 10.265], [-10.155, -6.402, 10.304], [-6.765, 2.573, 10.316], [-3.366, -0.431, 10.264], [-7.882, -5.616, 11.272], [-12.359, -5.516, 11.271], [-6.744, -2.584, 11.207], [-11.238, -2.557, 11.277], [-1.094, 0.394, 11.277], [-5.605, 0.422, 11.203], [-10.117, 0.415, 11.261], [-10.152, -4.678, 12.266], [-6.785, -7.708, 12.27], [-9.014, -1.688, 12.251], [-5.64, -4.68, 12.157], [-3.389, 1.264, 12.154], [-7.898, 1.26, 12.25], [-4.514, -1.707, 12.127], [-7.878, -3.884, 12.997], [-12.439, -3.668, 13.179], [-6.713, -0.876, 12.953], [-3.462, -3.732, 13.16], [-9.173, -6.944, 13.179], [-5.592, 2.139, 12.987], [-2.384, -0.878, 13.159], [-8.87, 1.462, 15.135], [-12.813, 2.952, 14.973], [-13.806, 0.324, 14.973], [-9.868, -1.173, 15.137], [-14.765, -2.303, 15.019], [-18.747, -0.808, 15.149], [-15.78, -4.885, 15.15], [-19.699, -3.414, 15.011], [-10.333, 3.566, 15.021], [-6.435, 2.035, 15.065], [-15.334, 2.404, 15.035], [-11.358, 0.896, 14.999], [-16.312, -0.222, 15.074], [-12.357, -1.783, 15.024], [-17.239, -2.778, 15.157], [-13.344, -4.408, 15.166], [-10.871, 2.211, 17.213], [-14.82, 3.696, 17.25], [-15.804, 1.096, 17.253], [-11.863, -0.41, 17.214], [-16.786, -1.507, 17.302], [-12.844, -3.032, 17.259], [-17.777, -4.143, 17.255], [-13.849, -5.664, 17.303], [-8.408, 2.776, 17.268], [-12.345, 4.252, 17.216], [-13.336, 1.648, 17.208], [-9.405, 0.159, 17.263], [-14.319, -0.959, 17.218], [-10.391, -2.464, 17.269], [-15.305, -3.566, 17.264], [-19.266, -2.112, 17.263], [-8.892, 1.458, 19.405], [-12.838, 2.952, 19.405], [-13.829, 0.336, 19.405], [-9.883, -1.158, 19.405], [-14.82, -2.279, 19.405], [-18.766, -0.785, 19.405], [-15.811, -4.895, 19.405], [-19.757, -3.4, 19.405], [-10.37, 3.513, 19.405], [-6.423, 2.018, 19.405], [-15.307, 2.392, 19.405], [-11.36, 0.897, 19.405], [-16.298, -0.224, 19.405], [-12.351, -1.719, 19.405], [-17.288, -2.84, 19.405], [-13.342, -4.335, 19.405], [-10.865, 2.205, 21.51], [-14.812, 3.7, 21.51], [-15.802, 1.084, 21.51], [-11.856, -0.411, 21.51], [-16.793, -1.532, 21.51], [-12.847, -3.027, 21.51], [-17.784, -4.148, 21.51], [-13.837, -5.642, 21.51], [-8.397, 2.765, 21.51], [-12.343, 4.26, 21.51], [-13.334, 1.644, 21.51], [-9.387, 0.15, 21.51], [-14.324, -0.971, 21.51], [-10.378, -2.466, 21.51], [-15.315, -3.587, 21.51], [-19.262, -2.092, 21.51]]}, "structure_relaxed_by_DFT": {"cell_angstrom": [[-7.893, 2.989, 0.0], [-7.909, -8.968, 0.0], [0.0, 0.0, 27.01]], "elements": ["Si", "Si", "Si", "Si", "Si", "Si", "Si", "Mo", "Mo", "Mo", "Mo", "Mo", "Mo", "Mo", "Si", "Si", "Si", "Si", "Si", "Si", "Si", "Si", "Si", "Si", "Si", "Si", "Si", "Si", "Mo", "Mo", "Mo", "Mo", "Mo", "Mo", "Mo", "Si", "Si", "Si", "Si", "Si", "Si", "Si", "Si", "Si", "Si", "Si", "Si", "Si", "Si", "Mo", "Mo", "Mo", "Mo", "Mo", "Mo", "Mo", "Si", "Si", "Si", "Si", "Si", "Si", "Si", "Al", "Al", "Al", "Al", "Al", "Al", "Al", "Al", "Ru", "Ru", "Ru", "Ru", "Ru", "Ru", "Ru", "Ru", "Al", "Al", "Al", "Al", "Al", "Al", "Al", "Al", "Ru", "Ru", "Ru", "Ru", "Ru", "Ru", "Ru", "Ru", "Al", "Al", "Al", "Al", "Al", "Al", "Al", "Al", "Ru", "Ru", "Ru", "Ru", "Ru", "Ru", "Ru", "Ru", "Al", "Al", "Al", "Al", "Al", "Al", "Al", "Al", "Ru", "Ru", "Ru", "Ru", "Ru", "Ru", "Ru", "Ru"], "positions_angstrom": [[-10.069, -4.731, 5.5], [-14.582, -4.731, 5.5], [-8.937, -1.742, 5.5], [-5.556, -4.731, 5.5], [-11.201, -7.721, 5.5], [-7.804, 1.248, 5.5], [-4.424, -1.742, 5.5], [-7.851, -3.863, 6.389], [-12.364, -3.863, 6.389], [-6.719, -0.874, 6.389], [-11.231, -0.874, 6.389], [-8.983, -6.853, 6.389], [-5.586, 2.116, 6.389], [-2.206, -0.874, 6.389], [-6.771, -5.981, 7.295], [-11.284, -5.981, 7.295], [-5.639, -2.992, 7.295], [-10.152, -2.992, 7.295], [-7.887, 2.987, 7.295], [-4.507, -0.002, 7.295], [-9.02, -0.002, 7.295], [-9.02, -5.129, 8.276], [-13.532, -5.129, 8.276], [-7.888, -2.14, 8.276], [-12.4, -2.14, 8.276], [-10.152, -8.119, 8.276], [-6.755, 0.85, 8.276], [-3.375, -2.14, 8.276], [-6.761, -4.276, 9.281], [-11.273, -4.276, 9.281], [-5.628, -1.287, 9.281], [-10.141, -1.287, 9.281], [-7.893, -7.266, 9.281], [-4.496, 1.703, 9.281], [-9.009, 1.703, 9.281], [-9.03, -3.426, 10.288], [-13.536, -3.421, 10.293], [-7.897, -0.428, 10.272], [-4.498, -3.423, 10.258], [-10.155, -6.407, 10.292], [-6.759, 2.568, 10.287], [-3.366, -0.435, 10.258], [-7.897, -5.622, 11.272], [-12.366, -5.506, 11.271], [-6.75, -2.578, 11.201], [-11.244, -2.546, 11.277], [-1.108, 0.389, 11.276], [-5.613, 0.421, 11.2], [-10.124, 0.417, 11.26], [-10.163, -4.67, 12.253], [-6.8, -7.708, 12.252], [-9.02, -1.686, 12.233], [-5.652, -4.674, 12.145], [-3.402, 1.266, 12.144], [-7.904, 1.261, 12.234], [-4.525, -1.704, 12.129], [-7.884, -3.858, 12.93], [-12.461, -3.666, 13.154], [-6.733, -0.869, 12.91], [-3.461, -3.741, 13.129], [-9.188, -6.933, 13.156], [-5.614, 2.13, 12.926], [-2.377, -0.878, 13.129], [-8.88, 1.461, 15.09], [-12.813, 2.948, 14.902], [-13.807, 0.32, 14.905], [-9.878, -1.172, 15.091], [-14.766, -2.306, 14.963], [-18.779, -0.801, 15.105], [-15.811, -4.878, 15.106], [-19.699, -3.419, 14.955], [-10.347, 3.567, 15.0], [-6.441, 2.041, 15.016], [-15.336, 2.402, 15.013], [-11.368, 0.896, 14.985], [-16.325, -0.23, 15.018], [-12.374, -1.781, 15.001], [-17.256, -2.755, 15.144], [-13.376, -4.424, 15.148], [-10.899, 2.218, 17.176], [-14.857, 3.711, 17.211], [-15.844, 1.105, 17.211], [-11.891, -0.401, 17.177], [-16.824, -1.489, 17.271], [-12.876, -3.02, 17.219], [-17.81, -4.135, 17.217], [-13.89, -5.656, 17.273], [-8.443, 2.79, 17.22], [-12.387, 4.259, 17.159], [-13.376, 1.66, 17.152], [-9.438, 0.167, 17.213], [-14.357, -0.941, 17.161], [-10.429, -2.457, 17.219], [-15.342, -3.544, 17.21], [-19.311, -2.11, 17.209], [-8.922, 1.469, 19.345], [-12.869, 2.964, 19.345], [-13.86, 0.348, 19.345], [-9.913, -1.147, 19.345], [-14.85, -2.268, 19.345], [-18.797, -0.773, 19.345], [-15.841, -4.884, 19.345], [-19.788, -3.389, 19.345], [-10.4, 3.524, 19.345], [-6.454, 2.03, 19.345], [-15.337, 2.403, 19.345], [-11.391, 0.909, 19.345], [-16.328, -0.212, 19.345], [-12.382, -1.707, 19.345], [-17.319, -2.828, 19.345], [-13.372, -4.323, 19.345], [-10.896, 2.216, 21.45], [-14.842, 3.711, 21.45], [-15.833, 1.095, 21.45], [-11.886, -0.399, 21.45], [-16.824, -1.52, 21.45], [-12.877, -3.015, 21.45], [-17.814, -4.136, 21.45], [-13.868, -5.631, 21.45], [-8.427, 2.777, 21.45], [-12.373, 4.272, 21.45], [-13.364, 1.656, 21.45], [-9.418, 0.161, 21.45], [-14.355, -0.96, 21.45], [-10.408, -2.455, 21.45], [-15.346, -3.576, 21.45], [-19.292, -2.081, 21.45]]}, "notes_on_the_results": {"warnings": ["By PET-MAD's energies of known phases, these two would react, by 0.07 eV an atom. This is their contact before any new phase has grown."]}, "run_times": ["search of a film's placings with PET-MAD (127 atoms): 57 s on 16 vCPUs (Intel Xeon).", "r²SCAN+rVV10 relaxation of a slab, 5 runs (63 to 127 atoms): 46 to 220 s each on 16 vCPUs (Intel Xeon)."]}